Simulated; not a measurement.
{"material": "amorphous SiO₂/largely crystalline HfO₂ with an oxide layer of 50% Ta and 50% Tl", "family": "dipole layers between amorphous silica and largely crystalline hafnia", "design": {"dopant": "Tl", "codopant": "Ta", "share": 50}, "added_cations_1e14_per_cm2": {"Ta": 3.63, "Tl": 3.63}, "method": "Learned potentials made this structure. NEP89 quenched the two films, and PET-MAD relaxed them, and then, with every mass set to 25 u, melted the middle of the stack at 5000 K, held it at 3200 K for 4.5 ps, cooled it to 1400 K in 9 ps and then to 100 K, and relaxed it. r²SCAN at 500 eV (PAW, Γ point, dipole correction) then relaxed it for up to 12 steps, towards 0.12 eV/Å. Atoms tagged 0 stayed where the potentials put them, and those tagged 2 moved as one body. The undoped stacks' and crystalline oxides' values were calculated beforehand in the DFT code, with the same PAW files. A threshold shift is the vacuum step of a blank, which is the same stack with a layer of HfO₂, less this stack's.", "check_against_measurements": "This method missed its check: for six elements, differences between mean shifts were 0.32 V off, where 0.25 was allowed and predicting no change gives 0.44. That supports a large change's direction, and not its size. The other quantities are unchecked. No measured shift was compared for Tl.", "limits": "There is no silicon channel, gate metal or fixed charge, and the layer was put at the interface by hand. The potentials have no explicit long-range electrostatics. PET-MAD's energies favour large dipoles more than r²SCAN's do, so it probably exaggerates differences between layers. The slab's free faces can set its gap. The melt's height is fixed by an assumed volume for each oxide, which the added thickness mostly repeats.", "note": "This is one small glass. Its step scatters from glass to glass by 0.6 to 1.2 V, depending on the layer, so only the mean of many is a prediction. A state's shares are as the DFT code divides it among the atoms, and another division would give other shares.", "zero_of_the_shifts": "The blank only adds HfO₂ to HfO₂, which should shift nothing, yet its vacuum step lies 0.26 ± 0.05 V from that of the stack with no layer, for an unknown cause. So the zero of these shifts is unsure by about that much, and those from the blank were mostly more negative than the measured ones.", "threshold_shift_of_all_cells_V": {"mean": -0.627, "standard_error": 0.073, "cells": 128, "mean_from_the_stack_with_no_layer": -0.362}, "r2SCAN": {"vacuum_step_hafnia_less_silica_eV": 0.076, "slab_gap_eV": 3.661, "highest_filled_state_shares": {"Si": 0.0, "O": 0.95, "Hf": 0.05, "Tl": 0.0, "Ta": 0.0}, "lowest_empty_state_shares": {"Si": 0.01, "O": 0.33, "Hf": 0.01, "Tl": 0.61, "Ta": 0.04}, "threshold_shift_V": -1.993, "largest_force_left_eV_per_angstrom": 0.274, "dopants": {"Ta": {"effective_coordination_number": 4.22, "oxygen_bond_angstrom": 1.888, "share_of_its_oxygens_on_Si": 0.13, "share_of_its_oxygens_on_Hf": 0.53}, "Tl": {"effective_coordination_number": 3.13, "oxygen_bond_angstrom": 2.604, "share_of_its_oxygens_on_Si": 0.15, "share_of_its_oxygens_on_Hf": 0.62}}, "Si_O_Si_bridges": 47, "oxygens_on_one_Si": 2, "O_O_bonds": 0}, "structure_from_the_learned_potentials": {"cell_angstrom": [10.5, 10.5, 29.0], "elements": "Si Si O O Si O Si O O O O O Si O O O Si O O O O Si O O Si O O O O O Si O O O O O O Si O O Si O O O Si O O O O O O Si O Si O O O Si O Si Si O Si Si Si Si Si O Si O Si O O O O Hf O Hf O O Hf O O Hf Hf Hf O Hf Hf O Hf O O O O O O O O Hf Hf O O O Hf Hf O Hf O O O O O Hf O O Hf Hf O O O Hf O O O O O Hf O O O Hf Hf O O O O Hf Hf Hf O O O O Tl O O O O O Ta Tl O Ta Ta O Ta O O O Tl O Tl O", "tags": "11101100101010010100111100111001100011101110011100100000011110100000011022212222111112112111122221212221221222112112221111211121112221221121212111111111111111111111", "positions_angstrom": [[9.564, 7.549, 11.404], [9.97, 4.703, 11.035], [9.356, 7.629, 9.811], [8.092, 8.083, 7.527], [0.222, 2.912, 8.818], [8.188, 7.551, 12.261], [3.524, 4.917, 7.553], [3.116, 3.634, 6.608], [2.04, 9.454, 10.611], [4.098, 6.416, 5.061], [4.035, 3.179, 11.118], [0.769, 2.7, 5.632], [1.174, 9.775, 11.99], [2.774, 8.664, 6.031], [2.64, 6.227, 7.194], [7.645, 1.333, 9.471], [5.498, 5.743, 5.693], [0.228, 4.352, 9.627], [1.29, 6.825, 5.105], [4.812, 10.078, 5.625], [4.269, 8.349, 9.841], [4.402, 4.559, 10.335], [10.387, 6.142, 11.676], [3.924, 0.476, 10.579], [6.309, 0.128, 5.819], [5.06, 5.32, 7.2], [0.82, 0.304, 16.353], [4.246, 5.965, 11.125], [3.375, 4.596, 9.104], [6.863, 2.955, 7.262], [2.055, 2.389, 6.588], [5.147, 2.045, 8.969], [1.583, 9.426, 13.548], [10.346, 6.828, 7.446], [1.585, 2.335, 8.146], [8.13, 5.674, 8.54], [0.787, 0.863, 12.105], [7.442, 0.888, 11.031], [6.076, 1.657, 11.42], [6.619, 6.899, 5.637], [10.189, 1.881, 11.527], [10.318, 1.819, 9.921], [6.495, 6.861, 10.12], [3.594, 10.123, 8.06], [2.75, 7.057, 5.8], [8.335, 4.816, 10.887], [5.979, 4.396, 9.898], [7.296, 9.82, 11.368], [6.418, 1.572, 5.06], [9.166, 7.465, 5.205], [8.686, 1.431, 11.908], [3.431, 10.082, 6.454], [10.021, 4.987, 5.695], [7.791, 7.989, 5.92], [2.642, 0.963, 6.09], [6.151, 4.342, 5.086], [6.517, 0.387, 7.404], [5.086, 7.327, 10.792], [10.353, 8.866, 11.815], [3.408, 9.724, 9.685], [4.754, 1.837, 10.525], [9.66, 3.036, 7.615], [7.221, 5.43, 9.845], [9.029, 7.041, 8.366], [10.364, 6.546, 5.835], [6.956, 3.012, 5.629], [6.589, 1.735, 8.29], [8.534, 3.008, 5.233], [9.867, 3.431, 6.04], [10.328, 3.443, 12.021], [6.997, 8.652, 12.482], [7.341, 9.453, 5.366], [6.113, 7.438, 23.934], [8.506, 9.187, 21.927], [3.306, 0.437, 23.882], [5.647, 3.989, 18.609], [5.784, 2.188, 22.123], [9.923, 0.434, 22.412], [6.113, 0.438, 23.934], [3.256, 9.188, 21.925], [0.447, 7.476, 18.504], [1.853, 7.426, 20.032], [0.026, 3.782, 16.513], [3.094, 2.171, 19.802], [0.551, 4.026, 18.579], [7.257, 9.187, 23.512], [4.439, 5.695, 18.481], [8.319, 2.257, 19.814], [4.671, 7.437, 22.407], [7.166, 7.374, 20.068], [3.02, 9.175, 19.817], [1.903, 0.465, 20.036], [8.036, 4.621, 15.69], [5.784, 5.687, 22.122], [3.255, 2.188, 21.925], [0.864, 0.434, 23.938], [3.255, 5.69, 21.925], [4.593, 2.126, 18.311], [8.554, 3.938, 23.886], [8.288, 5.692, 19.781], [2.009, 5.684, 23.512], [6.113, 3.938, 23.936], [0.534, 9.186, 22.124], [4.374, 9.14, 18.275], [7.258, 5.686, 23.513], [2.009, 2.185, 23.512], [9.681, 7.476, 20.213], [7.258, 2.186, 23.513], [0.863, 3.935, 23.94], [3.304, 3.937, 23.88], [9.665, 5.704, 18.311], [4.393, 7.493, 20.286], [8.505, 2.188, 21.928], [5.702, 7.423, 18.618], [1.944, 3.948, 20.064], [3.305, 7.438, 23.883], [9.921, 7.435, 22.413], [4.672, 3.938, 22.408], [4.42, 0.389, 20.236], [6.487, 1.313, 13.911], [9.714, 3.923, 20.221], [2.992, 5.72, 19.829], [0.533, 5.685, 22.126], [1.743, 2.238, 18.219], [7.145, 0.618, 19.757], [6.93, 5.648, 18.148], [0.533, 2.186, 22.127], [5.636, 0.232, 18.446], [4.424, 3.866, 20.278], [1.66, 5.71, 18.186], [0.865, 7.435, 23.937], [2.01, 9.184, 23.511], [9.921, 3.935, 22.413], [9.675, 0.483, 20.234], [8.554, 7.438, 23.887], [8.555, 0.436, 23.885], [6.899, 9.097, 18.345], [8.322, 9.199, 19.774], [4.673, 0.439, 22.409], [0.534, 0.408, 18.526], [5.784, 9.188, 22.122], [5.807, 5.795, 14.187], [8.505, 5.689, 21.927], [9.208, 9.762, 14.746], [4.356, 8.355, 14.906], [9.666, 2.166, 18.236], [7.131, 3.942, 20.087], [8.645, 1.692, 15.44], [6.839, 9.105, 14.007], [1.659, 9.182, 18.3], [7.335, 0.24, 15.013], [3.28, 2.372, 16.038], [7.317, 2.795, 17.864], [0.442, 9.444, 15.209], [8.764, 3.085, 16.601], [5.508, 8.072, 12.15], [6.299, 5.567, 15.895], [0.5, 7.865, 16.19], [9.669, 9.241, 18.291], [6.165, 0.307, 16.444], [0.218, 5.63, 14.902], [5.76, 7.273, 16.525], [6.911, 3.67, 13.165], [5.246, 4.172, 16.491]]}, "structure_after_r2SCAN": {"cell_angstrom": [10.5, 10.5, 29.0], "elements": "Si Si O O Si O Si O O O O O Si O O O Si O O O O Si O O Si O O O O O Si O O O O O O Si O O Si O O O Si O O O O O O Si O Si O O O Si O Si Si O Si Si Si Si Si O Si O Si O O O O Hf O Hf O O Hf O O Hf Hf Hf O Hf Hf O Hf O O O O O O O O Hf Hf O O O Hf Hf O Hf O O O O O Hf O O Hf Hf O O O Hf O O O O O Hf O O O Hf Hf O O O O Hf Hf Hf O O O O Tl O O O O O Ta Tl O Ta Ta O Ta O O O Tl O Tl O", "tags": "11101100101010010100111100111001100011101110011100100000011110100000011022212222111112112111122221212221221222112112221111211121112221221121212111111111111111111111", "positions_angstrom": [[9.727, 7.516, 11.389], [9.967, 4.616, 11.073], [9.477, 7.605, 9.791], [8.092, 8.083, 7.527], [0.218, 2.886, 8.822], [8.351, 7.664, 12.184], [3.524, 4.917, 7.553], [3.116, 3.634, 6.608], [2.13, 9.429, 10.487], [4.098, 6.416, 5.061], [4.076, 3.201, 11.106], [0.769, 2.7, 5.632], [1.394, 9.728, 11.932], [2.774, 8.664, 6.031], [2.64, 6.227, 7.194], [7.687, 1.434, 9.444], [5.498, 5.743, 5.693], [0.215, 4.304, 9.645], [1.29, 6.825, 5.105], [4.812, 10.078, 5.625], [4.459, 8.412, 9.924], [4.44, 4.599, 10.34], [10.423, 6.051, 11.678], [3.986, 0.488, 10.606], [6.309, 0.128, 5.819], [5.06, 5.32, 7.2], [1.87, 0.371, 16.175], [4.333, 6.005, 11.161], [3.4, 4.64, 9.116], [6.863, 2.955, 7.262], [2.055, 2.389, 6.588], [5.171, 2.033, 9.0], [2.074, 9.429, 13.383], [10.346, 6.828, 7.446], [1.585, 2.335, 8.146], [8.13, 5.674, 8.54], [0.916, 0.793, 12.056], [7.5, 0.87, 10.965], [6.155, 1.64, 11.469], [6.619, 6.899, 5.637], [10.273, 1.774, 11.5], [10.359, 1.749, 9.889], [6.595, 6.848, 10.194], [3.594, 10.123, 8.06], [2.75, 7.057, 5.8], [8.335, 4.716, 10.903], [5.991, 4.416, 9.844], [7.269, 9.782, 11.064], [6.418, 1.572, 5.06], [9.166, 7.465, 5.205], [8.809, 1.193, 11.852], [3.431, 10.082, 6.454], [10.021, 4.987, 5.695], [7.791, 7.989, 5.92], [2.642, 0.963, 6.09], [6.151, 4.342, 5.086], [6.517, 0.387, 7.404], [5.227, 7.368, 10.903], [10.635, 8.733, 11.852], [3.527, 9.73, 9.684], [4.819, 1.849, 10.573], [9.66, 3.036, 7.615], [7.265, 5.406, 9.876], [9.029, 7.041, 8.366], [10.364, 6.546, 5.835], [6.956, 3.012, 5.629], [6.589, 1.735, 8.29], [8.534, 3.008, 5.233], [9.867, 3.431, 6.04], [10.35, 3.331, 12.01], [7.204, 8.787, 12.38], [7.341, 9.453, 5.366], [7.62, 7.573, 23.776], [10.013, 9.322, 21.769], [4.813, 0.572, 23.724], [7.119, 4.128, 18.463], [7.292, 2.323, 21.965], [11.43, 0.569, 22.254], [7.62, 0.573, 23.776], [4.763, 9.324, 21.767], [1.892, 7.585, 18.335], [3.326, 7.558, 19.855], [1.458, 3.809, 16.318], [4.537, 2.308, 19.656], [2.021, 4.148, 18.368], [8.764, 9.322, 23.354], [5.912, 5.829, 18.328], [9.806, 2.396, 19.669], [6.178, 7.573, 22.25], [8.656, 7.515, 19.906], [4.463, 9.289, 19.664], [3.383, 0.572, 19.866], [9.537, 4.759, 15.679], [7.292, 5.822, 21.964], [4.762, 2.324, 21.767], [2.371, 0.569, 23.78], [4.762, 5.826, 21.767], [6.048, 2.28, 18.189], [10.061, 4.074, 23.728], [9.781, 5.824, 19.633], [3.516, 5.82, 23.354], [7.62, 4.074, 23.778], [2.041, 9.321, 21.966], [5.827, 9.281, 18.116], [8.765, 5.822, 23.355], [3.516, 2.32, 23.354], [11.165, 7.598, 20.053], [8.765, 2.322, 23.355], [2.37, 4.071, 23.782], [4.811, 4.072, 23.722], [11.141, 5.818, 18.152], [5.88, 7.633, 20.12], [10.012, 2.324, 21.77], [7.188, 7.557, 18.469], [3.415, 4.072, 19.868], [4.812, 7.573, 23.726], [11.428, 7.57, 22.255], [6.179, 4.074, 22.25], [5.901, 0.512, 20.085], [7.397, 1.891, 14.005], [11.204, 4.036, 20.038], [4.465, 5.846, 19.672], [2.04, 5.821, 21.968], [3.19, 2.329, 18.053], [8.63, 0.752, 19.663], [8.403, 5.805, 17.996], [2.04, 2.321, 21.969], [7.104, 0.395, 18.398], [5.9, 4.01, 20.122], [3.138, 5.835, 18.003], [2.372, 7.57, 23.779], [3.517, 9.319, 23.353], [11.428, 4.07, 22.255], [11.166, 0.616, 20.071], [10.062, 7.573, 23.729], [10.062, 0.571, 23.727], [8.348, 9.27, 18.2], [9.789, 9.34, 19.636], [6.18, 0.574, 22.251], [1.976, 0.53, 18.363], [7.291, 9.323, 21.964], [7.466, 5.818, 14.034], [10.012, 5.825, 21.769], [9.942, 9.735, 14.852], [5.205, 8.755, 15.624], [11.095, 2.25, 18.052], [8.609, 4.086, 19.926], [9.817, 1.794, 15.178], [7.381, 9.607, 13.735], [3.132, 9.303, 18.072], [8.269, 0.551, 14.79], [4.902, 2.231, 15.901], [8.756, 2.877, 17.722], [1.241, 9.488, 15.184], [10.181, 3.11, 16.407], [5.722, 8.081, 12.273], [7.805, 5.72, 15.786], [1.596, 7.906, 16.089], [11.113, 9.359, 18.153], [7.265, 0.473, 16.317], [1.515, 5.679, 14.734], [7.119, 7.411, 16.367], [6.278, 3.915, 13.282], [6.718, 4.317, 16.311]]}, "run_times": ["melt and quench of 2 cells with the learned potential PET-MAD, 64 runs (164 atoms): 2,117 to 5,622 s each on 4 vCPUs (AMD EPYC, Intel Xeon).", "r²SCAN relaxation, 128 runs (164 atoms): 115 to 777 s each on 16 vCPUs (AMD EPYC, Intel Xeon).", "HSE06 single point, 4 runs (164 atoms): 643 to 810 s each on 16 vCPUs (AMD EPYC)."]}